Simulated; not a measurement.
{"formula": "Li10Mg4O9", "space_group": "P4_2/nmc", "property": "spin–orbit splittings at the band edges", "method": {"name": "r²SCAN with spin–orbit coupling", "program": "dft", "known_error": "In our tests on 11 semiconductors with no atom heavier than tellurium, r²SCAN's split-off energies were typically 5% under the measured ones (in Carrier and Wei, arXiv:cond-mat/0403409), while its gaps are usually too narrow, and its spin splittings have had only one test against measurement (Sakano et al., arXiv:1205.3005)."}, "notes": ["The bands, and so the gap, were made self-consistent with spin–orbit coupling, with no atom moved.", "The crystal has an inversion, which with time reversal keeps every level twofold, so no band's spins are split.", "The remaining notes are on the crystal's structure and ground state.", "The gap in r²SCAN is typically 20 to 30% too narrow, by our tests."], "structure": {"origin_choice": 2, "cell": {"a": 9.717, "c": 4.61}, "sites": [["Li", "4d", 0.25, 0.25, 0.078], ["Li", "16h", 0.0636, 0.1058, 0.5339], ["Mg", "8g", 0.25, 0.5873, 0.5142], ["O", "2a", 0.75, 0.25, 0.75], ["O", "8f", 0.5789, 0.4211, 0.25], ["O", "8g", 0.25, 0.0906, 0.317]], "relaxed_in": "r²SCAN", "starting_structure": "a calculated one from the Open Quantum Materials Database"}, "values": {"r²SCAN_gap_without_the_coupling_eV": 4.67, "r²SCAN_gap_with_the_coupling_eV": 4.67, "valence_top_at": "Γ", "conduction_bottom_at": "Γ", "valence_spin_splitting_meV": 0, "valence_spin_splitting_coefficient_α_eV_Å": 0, "conduction_spin_splitting_meV": 0, "conduction_spin_splitting_coefficient_α_eV_Å": 0}, "ground_state": {"method": "r²SCAN", "program": "dft", "energy_above_hull_meV_per_atom": 44, "magnetic_order": "none"}, "notes_on_the_results": {"notes": ["Without the coupling, neither edge is a threefold level that lies clear of the other bands, so no split-off energy is given."]}, "run_times": {"this_property": ["r²SCAN+SOC single point with band energies (46 atoms, 24 k-points, with a search for the band edges over many further k-points): 27 s on 16 vCPUs (Intel Xeon)."]}}